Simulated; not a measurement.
{"formula": "La5RuIn", "space_group": "P4/mmm", "property": "electric field gradients and quadrupole couplings", "method": {"name": "r²SCAN", "program": "dft", "known_error": "In our tests on 74 crystals, 83 quadrupole couplings of various elements lay typically 10% from the measured ones, and within 25% four times in five, though small ones can be far off."}, "notes": ["The gradients are for atoms at rest. Vzz is the tensor's principal value of largest size. A coupling is the size of eQVzz/h, for the isotope's tabulated quadrupole moment Q (Stone, IAEA, INDC(NDS)-0833, 2021). A site's number counts its element's sites in the structure's order.", "Spin–orbit coupling is left out, which can move the gradients at and beside In. In our tests it moved some heavy elements' by next to nothing, and Bi's in Bi₂Se₃ by over half."], "caution": "Some of these results are doubtful; see the notes after them.", "values": {"sites": {"La1": {"Vzz_1e21_V_per_m2": 15.7, "asymmetry": 0.0, "isotope": "139La", "quadrupole_coupling_size_MHz": 78.4, "highest_NQR_line_MHz": 16.8}, "La2": {"Vzz_1e21_V_per_m2": 3.69, "asymmetry": 0.22, "isotope": "139La", "quadrupole_coupling_size_MHz": 18.4, "highest_NQR_line_MHz": 3.92}, "Ru": {"Vzz_1e21_V_per_m2": -2.51, "asymmetry": 0.0, "isotope": "101Ru", "quadrupole_coupling_size_MHz": 27.9, "highest_NQR_line_MHz": 8.36}, "In": {"Vzz_1e21_V_per_m2": -2.34, "asymmetry": 0.0, "Vzz_axis": "along c", "isotope": "115In", "quadrupole_coupling_size_MHz": 43.8, "highest_NQR_line_MHz": 7.29}}}, "structure": {"cell": {"a": 5.077, "c": 8.353}, "sites": [["La", "1a", 0, 0, 0], ["La", "4i", 0, 0.5, 0.3031], ["Ru", "1b", 0, 0, 0.5], ["In", "1c", 0.5, 0.5, 0]], "relaxed_in": "r²SCAN", "starting_structure": "a calculated one from the Alexandria database"}, "ground_state": {"method": "r²SCAN", "program": "dft", "energy_above_hull_meV_per_atom": 78, "magnetic_order": "none"}, "notes_on_the_results": {"notes": ["By Löwdin's projections, In's p orbital along the axis of Vzz holds 0.85 electrons, and the two across it 0.80 each on average. These counts move charge from anions to cations, so they compare only between sites with like neighbours, and to about 0.03 electron. In our tests an imbalance of under 0.2 electron followed the gradient poorly.", "At La1, La2 and Ru, a coarser mesh of k-points may change the gradient by up to a quarter, or by 0.04 × 10²¹ V/m² where it is small."]}, "run_times": {"this_property": ["r²SCAN single point with electric field gradients (7 atoms, 1,792 k-points): 13 s on 16 vCPUs (AMD EPYC).", "r²SCAN single point with electric field gradients (7 atoms, 968 k-points): 25 s on 4 vCPUs (AMD EPYC).", "r²SCAN single point (7 atoms, 392 k-points): 18 s on 4 vCPUs (AMD EPYC).", "Together these used 6.3 vCPU-minutes."]}}